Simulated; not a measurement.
{"formula": "Mn5O8", "space_group": "R-3m", "property": "refractive index and optical absorption", "method": {"name": "r²SCAN+U by independent particles, moved to HSE06's gap, without excitons, local fields, phonons or spin–orbit coupling", "program": "dft", "known_error": "We have no test on magnets, and in our tests on 54 other crystals with direct gaps over 1.2 eV, it missed the refractive index measured below the gap by 3% on average."}, "notes": ["In a magnet one shift for all transitions is crude, and those within an ion's own shell, which colour many such crystals, are missing.", "HSE06 can hold up moments and open a false gap in a compound that is really a metal, as many with one d electron or a mixed valence are.", "The onsets share the error of HSE06's gap. In our tests on 44 magnetic insulators of 3d metals, HSE06 missed the measured gap, mostly an edge of absorption, by 0.7 eV on average, and was usually too wide.", "Coordinates of k are in the reciprocal axes of the conventional cell.", "The remaining notes are on the crystal's structure and ground state.", "In our tests on oxides of divalent Mn or Ni, the gap in r²SCAN with a U was mostly too narrow, by up to 1.8 eV.", "r²SCAN+U can choose the wrong magnetic order, or give one to a crystal that really has none."], "caution": "Some of these results are doubtful; see the notes after them.", "values": {"refractive_index_at_long_wavelengths": 2.34, "electronic_permittivity": 5.48, "refractive_index_at_589_nm": 2.73, "refractive_index_at_589_nm_by_polarisation": {"across c": 2.9, "along c": 2.35}, "birefringence_at_long_wavelengths": 0.312, "birefringence_at_589_nm": 0.55, "abbe_number": null, "onset_of_direct_absorption_at_1_per_μm_eV": 2.04, "onset_above_band_gap_eV": 0.92, "onset_of_direct_absorption_at_10_per_μm_eV": 2.57, "direct_absorption_at_589_nm_per_μm": 3.6, "efficiency_of_an_ideal_solar_cell_0.5_μm_thick_by_direct_absorption_percent": 10.4}, "structure": {"cell": {"a": 5.861, "c": 15.595}, "sites": [["Mn", "3a", 0, 0, 0], ["Mn", "3b", 0, 0, 0.5], ["Mn", "9d", 0.5, 0, 0.5], ["O", "6c", 0, 0, 0.2287], ["O", "18h", 0.1506, 0.8494, 0.1011]], "relaxed_in": "r²SCAN+U (U = 1.7 eV on Mn)", "starting_structure": "a calculated one from the Alexandria database"}, "ground_state": {"method": "r²SCAN+U", "program": "dft", "energy_above_hull_meV_per_atom": 100, "magnetic_order": "ferrimagnetic", "kind_of_order_is_decided_in_this_method": false}, "notes_on_the_results": {"notes": ["Every transition is moved up by 0.88 eV, which makes the least direct gap 1.92 eV, as in HSE06. The band gap in HSE06 is 1.12 eV, and without a phonon or the flip of a spin nothing is absorbed between the two.", "The transition across r²SCAN+U's least direct gap, at the zone-boundary point k = (0.5, 0, 0.5), is forbidden or nearly so: its Kane energy 2|p|²/m is under 0.01 eV. The first transition at that point whose mean Kane energy is 1 eV or more lies 1.93 eV higher.", "The polarisations' onsets lie close together: their spread, from where one reaches 1 per μm to where all do, is 0.02 eV.", "Up to 9 eV, the mean ε₂, smoothed by 0.1 eV, has peaks of 2.0 at 2.7 eV, 7.0 at 4.7 eV, 5.3 at 6.1 eV and 4.5 at 8.0 eV.", "Light of 589 nm lies above the direct gap, so the index there is the real part of a complex one, which we haven't tested and which can change fast with the wavelength. The mean index rises by 0.1330 from 656 to 486 nm, for an Abbe number of 13.0, which doesn't count, since the crystal absorbs at or near those wavelengths.", "Sunlight (AM1.5G) offers 43.7 mA/cm² above the band gap of 1.12 eV, of which a film 500 nm thick on a mirror, with no reflection at its front, absorbs 14.1 by direct transitions. With only the radiative loss of a perfect absorber with that gap, a film's efficiency would be 10.4%.", "The remaining notes are on the crystal's structure and ground state.", "The crystal lies 100 meV per atom above another structure of this formula, a measured one (COD 1514100) in space group C2/m.", "The magnetic order is undecided, since the runs disagree on how the lowest states rank."]}, "run_times": {"this_property": ["HSE06 single point with band energies (13 atoms, 4×4×4 k-mesh, bands at 1 k-point, spin-polarised): 14 s on 16 vCPUs (AMD EPYC).", "r²SCAN+U single point with independent-particle optics (13 atoms, 400 k-points, 127 bands, k·p interpolation between the k-points, spin-polarised): 23 s on 16 vCPUs (AMD EPYC).", "r²SCAN+U single point with independent-particle optics (13 atoms, 400 k-points, 1 k-point for the optics, 42 empty bands, spin-polarised): 17 s on 16 vCPUs (AMD EPYC).", "Together these used 14 vCPU-minutes."]}}